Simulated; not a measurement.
{"formula": "Ba2InTcO6", "space_group": "Fm-3m", "property": "band gap", "method": {"name": "HSE06, without phonons or spin–orbit coupling", "program": "dft", "known_error": "In our one test on a magnet of a 4d or 5d metal HSE06's gap was about 2 eV wider than the measured one, and in 44 magnetic insulators of 3d metals it missed by 0.7 eV on average."}, "notes": ["The least direct gap is taken within one spin.", "HSE06's band edges were sought on its k-mesh, at points where the ground state's bands lie at or near their edges, and where its own levels pointed to a narrower gap. So a place that symmetry doesn't fix is usually taken from those bands, and is only rough.", "HSE06 with spin–orbit coupling isn't set up here for magnets.", "Spin–orbit coupling, which is left out, may change this gap.", "Coordinates of k are in the reciprocal axes of the conventional cell.", "The remaining notes are on the crystal's structure and ground state.", "Without a U, r²SCAN can turn an insulating oxide or halide with moments into a metal.", "r²SCAN can give a metal moments that are too large, or that the real one lacks, and can choose the wrong order."], "caution": "Some of these results are doubtful; see the notes after them.", "structure": {"cell": {"a": 8.231}, "sites": [["Ba", "8c", 0.25, 0.25, 0.25], ["In", "4a", 0, 0, 0], ["Tc", "4b", 0.5, 0.5, 0.5], ["O", "24e", 0.2612, 0, 0]], "relaxed_in": "r²SCAN", "starting_structure": "a calculated one from the Alexandria database"}, "values": {"band_gap_eV": 1.15, "gap_type": "indirect", "valence_top_at": "X", "conduction_bottom_at": "near k = (0.4, 0.4, 0.4)", "least_direct_gap_eV": 1.5, "least_direct_gap_at": "near k = (0.6, 0.6, 0.2)", "band_gap_with_spin_orbit_eV": null}, "ground_state": {"method": "r²SCAN", "program": "dft", "energy_above_hull_meV_per_atom": 0, "band_gap_eV": 0.0, "magnetic_order": "ferromagnetic"}, "notes_on_the_results": {"notes": ["Both edges belong to the majority spin.", "HSE06's state is the lower of two that were found with the d or f orbitals filled differently, by 35 meV per atom.", "HSE06 can hold up moments and open a false gap in a compound of a 4d or 5d metal that is really a metal, as many ruthenates and molybdates are.", "The structure was relaxed as a metal's, since r²SCAN leaves it no gap.", "The remaining notes are on the crystal's structure and ground state.", "The Tc ions lie on a symmetry axis and, by a rough count from the net moment, may have their d level partly filled. Uniform strains that split it led to no clearly lower state, but no run started from a Jahn–Teller distortion that alternates from ion to ion. So r²SCAN could have missed a gap that needs such a distortion, or an order of the orbitals or charges."]}, "run_times": {"this_property": ["HSE06 single point with band energies (10 atoms, 5×5×5 k-mesh, bands at 6 k-points, spin-polarised): 4.3 min on 16 vCPUs (Intel Xeon).", "PBEsol+U single point, 2 runs (10 atoms, 16 k-points, spin-polarised): 3 to 4 s each on 4 vCPUs (AMD EPYC).", "PBEsol+U search for the lowest filling of the orbitals (10 atoms, 16 k-points, spin-polarised, light settings): 26 s on 4 vCPUs (AMD EPYC).", "PBEsol+U single point, 2 runs (10 atoms, 16 k-points, spin-polarised): 4 to 6 s each on 4 vCPUs (AMD EPYC).", "HSE06 single point with band energies (10 atoms, 5×5×5 k-mesh, bands at 6 k-points, spin-polarised): 20 s on 16 vCPUs (AMD EPYC).", "Together these used 77 vCPU-minutes."]}}